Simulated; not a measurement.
{"formula": "La4SbAs2P", "space_group": "P2/m", "property": "electric field gradients and quadrupole couplings", "method": {"name": "r²SCAN+rVV10", "program": "dft", "known_error": "In our tests on 74 crystals, 83 quadrupole couplings of various elements lay typically 10% from the measured ones, and within 25% four times in five, though small ones can be far off."}, "notes": ["The gradients are for atoms at rest. Vzz is the tensor's principal value of largest size. A coupling is the size of eQVzz/h, for the isotope's tabulated quadrupole moment Q (Stone, IAEA, INDC(NDS)-0833, 2021). A site's number counts its element's sites in the structure's order.", "Spin–orbit coupling is left out, which can move the gradients at and beside Sb. In our tests it moved some heavy elements' by next to nothing, and Bi's in Bi₂Se₃ by over half."], "caution": "Some of these results are doubtful; see the notes after them.", "structure": {"cell": {"a": 7.636, "b": 4.404, "c": 7.649, "beta": 109.43}, "sites": [["La", "2m", 0.2511, 0, 0.7418], ["La", "2n", 0.2577, 0.5, 0.2615], ["Sb", "1a", 0, 0, 0], ["As", "1e", 0.5, 0.5, 0], ["As", "1g", 0.5, 0, 0.5], ["P", "1f", 0, 0.5, 0.5]], "relaxed_in": "r²SCAN+rVV10", "starting_structure": "a calculated one from the Alexandria database"}, "values": {"sites": {"La1": {"Vzz_1e21_V_per_m2": -0.98, "asymmetry": 0.02, "isotope": "139La", "quadrupole_coupling_size_MHz": 4.87, "highest_NQR_line_MHz": 1.04}, "La2": {"Vzz_1e21_V_per_m2": 1.12, "asymmetry": 0.37, "isotope": "139La", "quadrupole_coupling_size_MHz": 5.59, "highest_NQR_line_MHz": 1.18}, "Sb": {"Vzz_1e21_V_per_m2": -0.75, "asymmetry": 0.69, "isotope": "121Sb", "quadrupole_coupling_size_MHz": 9.79, "highest_NQR_line_MHz": 2.72}, "As1": {"Vzz_1e21_V_per_m2": 0.48, "asymmetry": 0.67, "Vzz_axis": "at 23° to its shortest bond (to La)", "isotope": "75As", "quadrupole_coupling_size_MHz": 3.65, "highest_NQR_line_MHz": 1.95}, "As2": {"Vzz_1e21_V_per_m2": -0.34, "asymmetry": 0.99, "isotope": "75As", "quadrupole_coupling_size_MHz": 2.52, "highest_NQR_line_MHz": 1.45}, "P": {"Vzz_1e21_V_per_m2": 0.18, "asymmetry": 0.69}}}, "ground_state": {"method": "r²SCAN+rVV10", "program": "dft", "energy_above_hull_meV_per_atom": 34, "magnetic_order": "none"}, "notes_on_the_results": {"notes": ["By Löwdin's projections, As1's p orbital along the axis of Vzz holds 1.33 electrons, and the two across it 1.33 each on average; As2's p orbital along the axis of Vzz holds 1.33 electrons, and the two across it 1.32 each on average. These counts move charge from anions to cations, so they compare only between sites with like neighbours, and to about 0.03 electron. In our tests an imbalance of under 0.2 electron followed the gradient poorly.", "At La1, La2, Sb and P, a coarser mesh of k-points may change the gradient by up to a quarter, or by 0.04 × 10²¹ V/m² where it is small.", "Where the asymmetry is near 1, Vzz's sign and axis say little.", "The remaining notes are on the crystal's structure and ground state.", "The ground state's bands, in r²SCAN+rVV10, touch or overlap only slightly, and that functional can close a real gap."]}, "run_times": {"this_property": ["r²SCAN+rVV10 single point with electric field gradients, 2 runs (8 atoms): 19 s (768 k-points) and 25 s (1,760 k-points) on 16 vCPUs (AMD EPYC).", "r²SCAN+rVV10 single point (8 atoms, 384 k-points): 15 s on 16 vCPUs (AMD EPYC).", "Together these used 16 vCPU-minutes."]}}